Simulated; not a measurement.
{"formula": "NaAlB14", "space_group": "Imma", "property": "orbital make-up of the electronic states", "method": {"name": "r²SCAN, with Löwdin's projections of the states", "program": "our DFT code", "known_error": "In our tests on 61 crystals, our DFT code and VASP agreed within 0.05 eV on a centre and 1 point on a share nine times in ten, but another choice of orbitals often changes a share by 10 to 60% of itself, and typically moves a centre by 0.1 eV, or by 0.3 for an early metal's d and 0.7 for a metal's p."}, "notes": ["Our DFT code projects the states on free atoms' orbitals, made orthogonal by Löwdin's method, and our own script averages over energy, so counts and shares are approximate.", "A shell's centre is the mean energy of the middle 80% of its filled states, over all its element's atoms, and its marks are the means around their 10% and 90% points. Its count includes its share of the bonds, so a formally empty shell has one too.", "Energies are from the valence-band top, and states are counted down to −17 eV. A shell may have gaps between its marks, so its centre is a mean and needn't be a level. Weight in a distant band can pull a mark far out, and the centre too.", "The shares of the highest filled and the lowest empty state are means over any states that are degenerate with them. Those within 0.3 eV can differ, since a flatter band nearby can outweigh that state.", "The rest of the states lies in shells that aren't named, such as most elements' outer s, or in no orbital, as between the atoms. Most metals' empty p shells aren't projected on, so their neighbours' counts and shares take in part of that weight.", "The remaining notes are on the crystal's structure and ground state.", "The gap in r²SCAN is typically 20 to 30% too narrow, by our tests."], "structure": {"cell": {"a": 5.834, "b": 10.424, "c": 8.21}, "sites": [["Na", "4e", 0, 0.25, 0.6524], ["Al", "4c", 0.25, 0.25, 0.25], ["B", "8h", 0, 0.0857, 0.1673], ["B", "8h", 0, 0.1477, 0.3754], ["B", "8h", 0, 0.166, 0.9674], ["B", "16j", 0.1601, 0.06, 0.837], ["B", "16j", 0.2496, 0.0793, 0.0441]], "relaxed_in": "r²SCAN", "starting_structure": "a calculated one from the Materials Project"}, "values": {"filled_shells": {"Al 3p": {"electrons_per_atom": 1.3, "centre_eV": -7.91, "lower_mark_eV": -13.3, "upper_mark_eV": -2.5}, "B 2p": {"electrons_per_atom": 2.4, "centre_eV": -4.66, "lower_mark_eV": -11.0, "upper_mark_eV": -1.1}}, "shares_within_0.3_eV_of_the_valence_band_top_percent": {"B 2p": 95, "Al 3p": 2, "the rest": 3}, "shares_within_0.3_eV_of_the_conduction_band_bottom_percent": {"B 2p": 64, "Al 3p": 6, "the rest": 30}, "shares_of_the_highest_filled_state_percent": {"B 2p": 95, "Al 3p": 3, "the rest": 2}, "shares_of_the_lowest_empty_state_percent": {"B 2p": 62, "Al 3p": 5, "the rest": 33}}, "ground_state": {"method": "r²SCAN", "program": "our DFT code", "energy_above_hull_meV_per_atom": 0, "magnetic_order": "none"}, "run_times": {"this_property": ["Our DFT code, r²SCAN single point with density of states (32 atoms, 6×6×6 k-mesh, 12×12×12 k-mesh for the density of states): 73 s on 16 vCPUs (Intel Xeon)."]}}